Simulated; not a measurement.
{"formula": "CsKCaH4", "space_group": "I4mm", "property": "spin–orbit splittings at the band edges", "method": {"name": "r²SCAN with spin–orbit coupling", "program": "dft", "known_error": "In our tests on 11 semiconductors with no atom heavier than tellurium, r²SCAN's split-off energies were typically 5% under the measured ones (in Carrier and Wei, arXiv:cond-mat/0403409), while its gaps are usually too narrow, and its spin splittings have had only one test against measurement (Sakano et al., arXiv:1205.3005)."}, "notes": ["The bands, and so the gap, were made self-consistent with spin–orbit coupling, with no atom moved.", "Coordinates of k are in the reciprocal axes of the conventional cell.", "The remaining notes are on the crystal's structure and ground state.", "The gap in r²SCAN is typically 20 to 30% too narrow, by our tests."], "structure": {"cell": {"a": 4.5, "c": 14.961}, "sites": [["Cs", "2a", 0, 0, 0], ["K", "2a", 0, 0, 0.2923], ["Ca", "2a", 0, 0, 0.6519], ["H", "2a", 0, 0, 0.4953], ["H", "2a", 0, 0, 0.803], ["H", "4b", 0, 0.5, 0.1575]], "relaxed_in": "r²SCAN", "starting_structure": "a calculated one from the Alexandria database"}, "values": {"r²SCAN_gap_without_the_coupling_eV": 3.58, "r²SCAN_gap_with_the_coupling_eV": 3.56, "valence_top_at": "near k = (0.46, 0, 0.04)", "conduction_bottom_at": "zone-boundary point k = (0.5, 0, 0.5)", "valence_spin_splitting_meV": 52, "conduction_spin_splitting_meV": 0, "conduction_spin_splitting_coefficient_α_eV_Å": "under 0.05"}, "ground_state": {"method": "r²SCAN", "program": "dft", "energy_above_hull_meV_per_atom": 26, "magnetic_order": "none"}, "notes_on_the_results": {"notes": ["Without the coupling, neither edge is a threefold level that lies clear of the other bands, so no split-off energy is given.", "Spins at the valence edge: the band's two branches lie 52 meV apart. The edge is a valley away from the k-points at which time reversal makes them meet, so it has no linear coefficient. Of such points the band comes nearest to the edge at the zone-boundary point k = (0.5, 0, 0.5), 19 meV lower, near which its branches part by 2αk, with α of 0.17 eV Å along [1 0 3] and next to nothing across it.", "Spins at the conduction edge: the band's two branches lie within 1 meV of each other. Near the zone-boundary point k = (0.5, 0, 0.5) they have no splitting that is linear in k, or one with a coefficient under 0.05 eV Å. The fit gives about 0.037, which is too small to be resolved here."]}, "run_times": {"this_property": ["r²SCAN+SOC single point with band energies (7 atoms, 75 k-points, with a search for the band edges over many further k-points): 11 s on 16 vCPUs (Intel Xeon)."]}}